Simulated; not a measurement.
{"formula": "NiV2O6·4H2O", "space_group": "C2/c", "property": "band gap and magnetic moments under pressure", "method": {"name": "r²SCAN+U (U = 2.4 eV on Ni and 1 eV on V), from cells of slightly less and more volume with the shape and atoms relaxed, at 0 K", "program": "dft", "known_error": "In our tests of r²SCAN on nine mostly stiff crystals without moments, the gap's dE/d ln V was on average 1.0 eV from the measured one and its dE/dP 7 meV per GPa, though a soft crystal's error per GPa can be many times that, and those tests say nothing of a magnet's slopes."}, "notes": ["The remaining notes are on the crystal's structure and ground state.", "In our tests on oxides of divalent Mn or Ni, the gap in r²SCAN with a U was mostly too narrow, by up to 1.8 eV.", "r²SCAN+U can choose the wrong magnetic order, or give one to a crystal that really has none."], "caution": "Some of these results are doubtful; see the notes after them.", "values": {"gap_slope_with_pressure_meV_per_GPa": null, "gap_slope_with_log_volume_eV": null, "least_direct_gap_slope_with_log_volume_eV": null, "log_moment_slope_with_log_volume": null, "hydrostatic_bulk_modulus_GPa": null}, "structure": {"cell": {"a": 13.422, "b": 9.599, "c": 6.849, "beta": 112.04}, "sites": [["Ni", "4c", 0.25, 0.25, 0], ["V", "8f", 0.1046, 0.0315, 0.1941], ["O", "8f", 0.059, 0.0477, 0.4257], ["O", "8f", 0.1153, 0.3337, 0.7884], ["O", "8f", 0.1269, 0.3954, 0.4157], ["O", "8f", 0.1563, 0.1833, 0.1704], ["O", "8f", 0.2083, 0.0714, 0.8234], ["H", "8f", 0.1018, 0.4296, 0.8197], ["H", "8f", 0.1131, 0.3376, 0.6433], ["H", "8f", 0.1345, 0.326, 0.3177], ["H", "8f", 0.199, 0.43, 0.4939]], "relaxed_in": "r²SCAN+U (U = 2.4 eV on Ni and 1 eV on V)", "starting_structure": "a calculated one from the Materials Project"}, "ground_state": {"method": "r²SCAN+U", "program": "dft", "energy_above_hull_meV_per_atom": 15, "band_gap_eV": 2.83, "magnetic_order": "antiferromagnetic", "kind_of_order_is_decided_in_this_method": false}, "notes_on_the_results": {"notes": ["Under pressure the cell's shape doesn't follow smoothly, so the numbers that follow may be far off, and don't count as results. With 2% less and more volume (steps of 0.02 in ln V), and the shape and atoms relaxed, in the same magnetic order, the pressure changes by +0.68 and −0.01 GPa, which is a bulk modulus of 17.3 GPa. Each 1% of volume changes a by 0.11%, b by 0.32% and c by 0.25%, and the angles too. The r²SCAN+U gap changes by −32 meV when squeezed and by +11 meV when stretched. Those make no single slope. The squeezed side alone gives a dE/d ln V of 1.62 eV and the stretched side 0.55, and neither counts as a result. The least direct gap changes by −36 meV when squeezed and by +9 meV when stretched. Those make no single slope. The squeezed side alone gives a dE/d ln V of 1.80 eV and the stretched side 0.44, and neither counts as a result. The integral of the spin density's size, which is 0.10 μB per atom, changes by +0.08% when squeezed and by −0.09% when stretched, so d ln m/d ln V is −0.04.", "In this method a strain lowers the structure's energy, so it is mechanically unstable, and these results are for it with its symmetry kept.", "The remaining notes are on the crystal's structure and ground state.", "The magnetic order is undecided, since the lowest states are too close to rank with confidence.", "The gap depends on the order: in r²SCAN+U and on the same k-points, another state, with a net moment of 2.0 μB per formula unit, has a gap that is 0.10 eV narrower."]}, "run_times": {"this_property": ["r²SCAN+U relaxation in a fixed cell, 9 runs (42 atoms, 120 k-points, spin-polarised): from 70 s (2 steps) to 4.6 min (8 steps) on 16 vCPUs (AMD EPYC), summing to 27 min.", "r²SCAN+U single point with band energies, 3 runs (42 atoms, 120 k-points, spin-polarised): from 39 s (bands at 47 k-points) to 65 s (bands at 57 k-points) on 16 vCPUs (AMD EPYC), summing to 2.5 min.", "Together these used 7.9 vCPU-hours."]}}